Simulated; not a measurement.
{"formula": "CuBr", "space_group": "F-43m", "property": "the optical frequencies, with the atoms that move in each", "method": {"name": "lattice dynamics at Γ, starting from the crystal as relaxed in r²SCAN+D3", "program": "our DFT code", "run_in": "r²SCAN+D3", "as_run": ["Our DFT code calculated the vibrations at Γ by perturbation theory in r²SCAN+D3, for the relaxed crystal."], "in_general": "The harmonic frequencies at the zone centre of the primitive cell are calculated in the ground state's own method and magnetic order, for a metal or an insulator. They leave out the longitudinal shift, anharmonicity and the rest of the zone, so they can't show that a crystal is stable. Against 15 or more crystals' measurements, r²SCAN's and HSE06's highest frequency was typically 2 or 3% off, more if soft. Our DFT code gives the force constants, or VASP the forces on displaced atoms, from which our own scripts take them. The scripts impose the crystal's symmetry and the acoustic sum rule, and find the modes."}, "notes": ["Our DFT code calculated the vibrations at Γ by perturbation theory in r²SCAN+D3, for the relaxed crystal."], "values": {"lowest_optical_vibration_at_Γ_in_cm⁻¹": 141, "highest_vibration_at_Γ_without_the_longitudinal_shift_in_cm⁻¹": 141}, "structure": {"cell": {"a": 5.617}, "sites": [["Cu", "4a", 0, 0, 0], ["Br", "4c", 0.25, 0.25, 0.25]], "relaxed_in": "r²SCAN+D3", "starting_structure": "a measured one from the Crystallography Open Database"}, "notes_on_the_results": {"notes": ["Optical vibrations at Γ in cm⁻¹: 141 (×3). Its kinetic energy is 56% Cu and 44% Br. In a polar crystal these are the transverse frequencies.", "Each element's frequency in cm⁻¹, if one of its atoms moved in every primitive cell, all in step, with the other atoms held, as a root mean square over sites and directions: Cu 105 and Br 94. That leaves out the forces between an atom and its own copies, the nearest 4.0 Å away, so an atom that moved alone could be far faster. The root mean square of all the frequencies at Γ, with the three acoustic ones as zero, is 100 cm⁻¹."]}, "run_times": {"this_calculation": ["Our DFT code, r²SCAN+D3 DFPT Γ-point phonons with their ground state (2 atoms, 8×8×8 k-mesh): 41 s on 4 vCPUs (Intel Xeon)."]}}